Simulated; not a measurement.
{"formula": "Rb3LaAc2Te6", "space_group": "C2/m", "property": "refractive index and optical absorption", "method": {"name": "r²SCAN+rVV10 by independent particles, moved to HSE06's gap, without excitons, local fields, phonons or spin–orbit coupling", "program": "dft", "known_error": "In our tests on 54 crystals with direct gaps over 1.2 eV, it missed the refractive index measured below the gap by 3% on average, while Abbe numbers were about a quarter too high, and absorption near the edge was often only half the measured."}, "notes": ["If p, d or f levels of Te form a band edge, spin–orbit coupling mixes them, which can brighten a weak or forbidden transition, though not one that parity forbids. r²SCAN+rVV10 misplaces the f levels of La, so the transitions from or to them are unreliable.", "The onsets share the error of HSE06's gap. In our tests on 150 semiconductors to which it gave 1 to 4 eV, HSE06 missed the measured gap by 0.3 eV on average, and was up to about 1 eV too narrow in ionic ones.", "Coordinates of k are in the reciprocal axes of the conventional cell.", "The remaining notes are on the crystal's structure and ground state.", "The gap in r²SCAN+rVV10 is typically 20 to 30% too narrow, by our tests.", "With spin–orbit coupling a gap in r²SCAN+rVV10 is usually too narrow, so it needn't be nearer the real one than the gap without."], "caution": "Some of these results are doubtful; see the notes after them.", "values": {"refractive_index_at_long_wavelengths": 2.35, "electronic_permittivity": 5.51, "refractive_index_at_589_nm": 2.57, "refractive_index_at_589_nm_by_polarisation": {"perpendicular to the ab plane": 2.44, "along b": 2.63, "along a": 2.63}, "birefringence_at_long_wavelengths": 0.123, "birefringence_at_589_nm": 0.195, "abbe_number": null, "onset_of_direct_absorption_at_1_per_μm_eV": 2.86, "onset_above_band_gap_eV": 0.42, "onset_of_direct_absorption_at_10_per_μm_eV": 2.98, "direct_absorption_at_589_nm_per_μm": 0, "efficiency_of_an_ideal_solar_cell_0.5_μm_thick_by_direct_absorption_percent": 5.3}, "structure": {"cell": {"a": 8.319, "b": 14.409, "c": 8.876, "beta": 108.22}, "sites": [["Rb", "2a", 0, 0, 0], ["Rb", "4g", 0, 0.3316, 0], ["La", "2d", 0, 0.5, 0.5], ["Ac", "4h", 0, 0.1664, 0.5], ["Te", "4i", 0.2456, 0, 0.715], ["Te", "8j", 0.2345, 0.3369, 0.7144]], "relaxed_in": "r²SCAN+rVV10", "starting_structure": "a calculated one from the Alexandria database"}, "ground_state": {"method": "r²SCAN+rVV10", "program": "dft", "energy_above_hull_meV_per_atom": 2, "magnetic_order": "none"}, "notes_on_the_results": {"notes": ["Every transition is moved up by 0.37 eV, which makes the least direct gap 2.74 eV, as in HSE06. The band gap in HSE06 is 2.44 eV, and without phonons nothing is absorbed between the two.", "The transition across r²SCAN+rVV10's least direct gap, at a point near k = (0.03, 0.89, −0.03), is forbidden or nearly so: its Kane energy 2|p|²/m is under 0.01 eV. The first transition at that point whose mean Kane energy is 1 eV or more lies 0.21 eV higher.", "The polarisations' onsets lie close together: their spread, from where one reaches 1 per μm to where all do, is 0.08 eV.", "Up to 10 eV, the mean ε₂, smoothed by 0.1 eV, has peaks of 6.7 at 3.4 eV and 8.8 at 5.7 eV.", "The mean index rises by 0.2479 from 656 to 486 nm, for an Abbe number of 6.3, which doesn't count, since the crystal absorbs at or near those wavelengths.", "Sunlight (AM1.5G) offers 7.0 mA/cm² above the band gap of 2.44 eV, of which a film 500 nm thick on a mirror, with no reflection at its front, absorbs 2.7 by direct transitions. With only the radiative loss of a perfect absorber with that gap, a film's efficiency would be 5.3%. With so indirect a gap a real film also absorbs with a phonon's help, as silicon does, and could be far more efficient.", "Spin–orbit coupling, which is left out, narrows the least direct gap by 0.15 eV, and may move the onsets by as much. A solar cell's efficiency could be far from this one."]}, "run_times": {"this_property": ["HSE06 single point with band energies (12 atoms, 18 k-points, bands at 6 k-points): 36 s on 32 vCPUs (Intel Xeon).", "r²SCAN+rVV10 single point with independent-particle optics, 2 runs (12 atoms, 36 k-points): 63 s (1 k-point for the optics, 63 empty bands) and 25 min (120 empty bands, k·p interpolation between the k-points) on 4 vCPUs (Intel Xeon).", "Together these used 2.1 vCPU-hours."]}}